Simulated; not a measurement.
{"step": "CH3CCH* → CH3CC* + H*", "face": "NiAl(100)", "about": "Part of a network of reactions for the thermal atomic layer deposition of NiAl on itself. The slab was cut from the crystal at rev-vdW-DF2's lattice (a = 2.881 Å), and is 8.6 Å thick, with its lowest 57% of atoms held and Al outermost. In rev-vdW-DF2 its surface energy is 26% above that of the lowest face that was tried, (110), at chemical potentials midway between those of the film's equilibria with its two neighbouring solids. In rev-vdW-DF2's tests of this slab with Cl, CO and an adatom, a finer k-mesh than the energies' moved an energy of adsorption by up to 0.02 eV (1.4%), a wider cell (where the site was the same) by 0.007 eV (0.4%), and more held layers by 0.03 eV (1.9%), where the percentages are of those energies' mean size.", "method": "Plane-wave PAW DFT in our DFT code. rev-vdW-DF2 made the structures and vibrations, from starts that learned potentials proposed, and r²SCAN+rVV10, optB88-vdW and RPBE are single points on those structures. optB88-vdW is close kin to rev-vdW-DF2, so their agreement shows little, and RPBE has no dispersion, so it binds large fragments too weakly. A star marks what is adsorbed. Each fragment is alone in its cell on a clean face, where a film that grows is crowded and rough. Energies are electronic, with no zero-point energy unless they say so. The slab is Al48Ni36, with its lowest 48 atoms held, in a cell of 1.00 nm² by 25 Å, with a dipole correction. Its k-mesh is 2×2 shifted for structures and 3×3 shifted for energies, which are extrapolated from a Gaussian smearing of 0.2 eV. Each energy had a search for lower electronic states. rev-vdW-DF2's also tested for a magnet, and the other methods have spin only where it found one. Wavenumbers are with the slab held still, so by the reduced mass the stretch of a bond to one of its atoms is too low, by up to about half where that atom is much the lighter. Reactants and products are each at their lowest found, and apart, from runs that aren't among those timed here. Free molecules and solids were relaxed in rev-vdW-DF2 too, in cells and meshes of their own, and each method has one cutoff for them and the slab. Atoms count as bonded within 1.22 times the sum of their covalent radii plus 0.1 Å, and hollows of different stacking aren't told apart.", "search": "The learned potential PET-MAD began 18 scans and 40 guesses with the bonds half made, and refined the lowest, which it also tried at 24 other places. Another learned potential climbed from 32 copies of the lowest tops. DFT tried 1 of the lowest paths, and a lower one may exist. Moves between sites and conformers are taken to be faster than the step. One calculator jumped between all these structures, which is the likely cause of any warning on its trajectory's energy.", "known_errors": ["Against 15 barriers of small molecules on Ru, Rh, Ir and NiAl, derived from measurements (three are those of functionals that match molecular beams, one of them RPBE), the mean absolute error was 0.41 eV (46% of the mean size) in rev-vdW-DF2, 0.50 (55%) in r²SCAN+rVV10, 0.35 (39%) in optB88-vdW and 0.16 (18%) in RPBE. On average rev-vdW-DF2 put the 7 from the gas 0.56 eV (77%) too low, the 5 splittings on the surface 0.29 eV (31%) too low and the 3 recombinations 0.28 eV (22%) too high. In rev-vdW-DF2, 29 differences between them of over 0.2 eV (0.87 on average) were 58% off, and 86% had the right sign. So rev-vdW-DF2 missed our pass mark (0.2 eV and 25%, with differences under 50% off and 85% right in sign). RPBE met it. Trends between faces are barely tested. No measured case had a halogen, a precursor or a large ligand, or was on Mo or a silicide.", "A random 162 steps were searched again on PET-MAD alone, about three times as hard and from another seed. In rev-vdW-DF2 its top was over 0.1 eV lower (about 14% of a typical barrier) in 24, and that much higher in 11. Only 10 of the lower ones were converged saddles that lead to the products, and those were at most 0.5 eV lower.", "As a test of the program alone, VASP made r²SCAN+rVV10 single points on the same structures for 1099 steps of smaller fragments without spin. Its barriers differed from our DFT code's by a mean 0.004 eV (0.6% of their mean size), and by at most 0.03."], "outcome": "The top is a saddle that was converged on DFT's forces, with a negative curvature along its mode. DFT relaxations from its two sides gave the structures before and after it. Those could stop at 0.05 eV/Å, so either may be a shelf and no true minimum.", "top_above_the_reactants_eV": {"rev-vdW-DF2": 1.25, "r²SCAN+rVV10": 1.18, "optB88-vdW": 1.32, "RPBE": 1.4, "range": "0.22 eV, 17% of their mean size (0.14 eV without RPBE)"}, "top_above_the_free_molecule_eV": {"rev-vdW-DF2": -1.63, "r²SCAN+rVV10": -1.78, "optB88-vdW": -1.63, "RPBE": -0.75, "range": "1.03 eV, 71% of their mean size (0.15 eV without RPBE)", "signs": "agree"}, "reaction_energy_eV": {"rev-vdW-DF2": 0.4, "r²SCAN+rVV10": 0.35, "optB88-vdW": 0.41, "RPBE": 0.52, "range": "0.17 eV, 40% of their mean size (0.06 eV without RPBE)", "signs": "agree"}, "rates": {"about": "By transition-state theory, at kT/h over the highest in free energy of the top and the two sides, with no tunnelling, diffusion or count of equivalent paths. Where two fragments meet, a constant is per site, and is to be multiplied by both coverages. The adsorbate's atoms vibrate harmonically on a rigid slab, with imaginary modes and those under 50 cm⁻¹ raised to that, which understates the entropy of what is loosely bound.", "°C": [200, 300, 400], "forward": {"rev-vdW-DF2_zero_point_change_to_the_top_eV": -0.13, "rev-vdW-DF2_prefactor_over_the_top_at_300_°C_per_s": "1.2e+13", "log10_rate_constant_per_s": {"rev-vdW-DF2": [1.0, 3.2, 4.7], "r²SCAN+rVV10": [1.9, 3.9, 5.3], "optB88-vdW": [0.3, 2.6, 4.2], "RPBE": [-0.5, 1.9, 3.6], "range": [2.4, 2.0, 1.7], "range_without_RPBE": [1.6, 1.3, 1.1]}}, "backward": {"rev-vdW-DF2_zero_point_change_to_the_top_eV": 0.0, "rev-vdW-DF2_prefactor_over_the_top_at_300_°C_per_s": "5.7e+12", "log10_rate_constant_per_s": {"rev-vdW-DF2": [3.7, 5.3, 6.4], "r²SCAN+rVV10": [4.0, 5.5, 6.6], "optB88-vdW": [3.1, 4.8, 6.0], "RPBE": [3.4, 5.1, 6.2], "range": [0.9, 0.7, 0.6], "range_without_RPBE": [0.9, 0.7, 0.6]}}, "from_the_gas": {"about": "Of an ideal gas that is trapped at every collision, and then either leaves or takes this step, on 15 sites a nm².", "collisions_per_site_and_s_at_10_Pa": [13000.0, 12000.0, 11000.0], "log10_chance_per_collision": {"rev-vdW-DF2": [0.0, 0.0, 0.0], "r²SCAN+rVV10": [0.0, 0.0, 0.0], "optB88-vdW": [0.0, 0.0, 0.0], "RPBE": [0.0, 0.0, 0.0], "range": [0.0, 0.0, 0.0], "range_without_RPBE": [0.0, 0.0, 0.0]}}}, "in_rev-vdW-DF2": {"apart": {"CH3CCH*": "C to 2 Al (×2)", "CH3CC*": "C to 4 Al and 1 Ni; C to 2 Al", "H*": "H to 1 Al"}, "along_the_path": {"before": {"eV_against_the_top_on_the_structures_mesh": -1.22, "parting_C1–H2_Å": 1.1, "bonded": "C to 2 Al (×2)"}, "top": {"eV_against_the_top_on_the_structures_mesh": 0.0, "parting_C1–H2_Å": 1.71, "bonded": "C to 4 Al and 1 Ni; H to 1 Al; C to 2 Al"}, "after": {"eV_against_the_top_on_the_structures_mesh": -0.41, "parting_C1–H2_Å": 2.76, "bonded": "C to 4 Al and 1 Ni; H to 1 Al; C to 2 Al"}}, "at_the_top": {"bonds_to_the_slab_Å": {"C1–Al(s)": [1.96, 2.27, 2.34, 2.54], "C1–Ni(s)": [2.18], "H2–Al(s)": [1.66], "C3–Al(s)": [2.04, 2.08]}, "own_bonds_Å": {"C1–C3": 1.42, "C3–C4": 1.51, "C4–H5": 1.1, "C4–H6": 1.1, "C4–H7": 1.11}, "bader_charge_e": -2.6, "bader_charges_e": {"C1": -1.13, "H2": -0.49, "C3": -1.02, "C4": 0.04, "H5": -0.0, "H6": -0.0, "H7": 0.01}, "work_function_eV": {"clean": 4.22, "with_it": 4.21}, "d_band_centre_of_the_bonded_atoms_when_clean_eV": -1.98, "largest_move_of_a_slab_atom_Å": 0.15, "wavenumbers_cm-1": "796i 124 137 206 294 317 396 446 535 707 930 985 1040 1256 1344 1422 1423 1605 2893 2944 2992", "structure_Å": "C1 0.00 0.00 0.81; H2 0.41 -1.50 1.52; C3 0.85 0.95 1.43; C4 0.85 1.16 2.93; H5 -0.17 1.34 3.31; H6 1.48 2.02 3.22; H7 1.24 0.26 3.43; Ni(s) 0.31 0.06 -1.35; Al(s) 0.03 2.20 0.00; Al(s) 2.35 0.65 0.09; Al(s) -1.78 -0.32 0.05; Al(s) 0.74 -1.97 -0.03"}}, "notes": ["No barrier was sought between the gas and its adsorbed state."], "run_times": ["a search for a fragment's poses with the learned potential PET-MAD (91 atoms): 285 s on 16 vCPUs (AMD EPYC).", "a search for a step's saddles with the learned potential PET-MAD (91 atoms): 341 s on 16 vCPUs (AMD EPYC).", "rev-vdW-DF2 search for a saddle and its ends in our DFT code, with the learned potential PET-MAD choosing the steps (91 atoms): 598 s on 16 vCPUs (Intel Xeon).", "rev-vdW-DF2 relaxation of a slab in our DFT code (84 atoms): 53 s on 16 vCPUs (Intel Xeon).", "rev-vdW-DF2 single point on a slab in our DFT code, with a search for lower electronic states, 3 runs (84 to 91 atoms): 25 to 516 s each on 16 vCPUs (AMD EPYC, Intel Xeon).", "r²SCAN+rVV10 single point on a slab in our DFT code, with a search for lower electronic states, 2 runs (84 to 91 atoms): 163 to 214 s each on 16 vCPUs (AMD EPYC, Intel Xeon).", "optB88-vdW single point on a slab in our DFT code, with a search for lower electronic states, 2 runs (84 to 91 atoms): 37 to 41 s each on 16 vCPUs (AMD EPYC).", "RPBE single point on a slab in our DFT code, with a search for lower electronic states, 2 runs (84 to 91 atoms): 32 to 58 s each on 16 vCPUs (AMD EPYC, Intel Xeon).", "searches for saddles and their ends with a learned potential, and not DFT (91 atoms): 14 s on one shared H100.", "rev-vdW-DF2 force constants of an adsorbate by finite differences in our DFT code, 2 runs (91 atoms): 279 to 1,015 s each on 16 vCPUs (AMD EPYC, Intel Xeon)."]}